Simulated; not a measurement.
{"formula": "La5As4N", "space_group": "I4", "property": "orbital make-up of the electronic states", "method": {"name": "r²SCAN+rVV10, with Löwdin's projections of the states", "program": "our DFT code", "known_error": "In our tests on 61 crystals, our DFT code and VASP agreed within 0.05 eV on a centre and 1 point on a share nine times in ten, but another choice of orbitals often changes a share by 10 to 60% of itself, and typically moves a centre by 0.1 eV, or by 0.3 for an early metal's d and 0.7 for a metal's p."}, "notes": ["Our DFT code projects the states on free atoms' orbitals, made orthogonal by Löwdin's method, and our own script averages over energy, so counts and shares are approximate.", "A shell's centre is the mean energy of the middle 80% of its filled states, over all its element's atoms, and its marks are the means around their 10% and 90% points. Its count includes its share of the bonds, so a formally empty shell has one too.", "What a shell has below the lowest energy that is counted, as in the 2s bands of N, O and F, is left out, so its count can be short.", "Energies are from the valence-band top, and states are counted down to −12 eV, or −17 for As 4s. A shell may have gaps between its marks, so its centre is a mean and needn't be a level. Weight in a distant band can pull a mark far out, and the centre too.", "The shares of the highest filled and the lowest empty state are means over any states that are degenerate with them. Those within 0.3 eV can differ, since a flatter band nearby can outweigh that state.", "The rest of the states lies in shells that aren't named, such as most elements' outer s, or in no orbital, as between the atoms. Most metals' empty p shells aren't projected on, so their neighbours' counts and shares take in part of that weight.", "The d shell of La is wide enough to take in part of the neighbours' states, so its weight in the filled states can be too high.", "The f shell of La is empty in the free atom, so its count is mixed in from other states, and its weight in the filled states depends much on the projection.", "r²SCAN puts the empty f levels of La too low, so their share of the lowest empty states can be too high."], "caution": "The crystal's structure or ground state is in some doubt; see the notes after the results.", "values": {"filled_shells": {"La 5d": {"electrons_per_atom": 1.8, "centre_eV": -2.07, "lower_mark_eV": -7.7, "upper_mark_eV": -0.9}, "La 4f": {"electrons_per_atom": 0.2, "centre_eV": -1.18, "lower_mark_eV": -4.2, "upper_mark_eV": -0.4}, "As 4s": {"electrons_per_atom": 1.5, "centre_eV": -9.45, "lower_mark_eV": -10.6, "upper_mark_eV": -9.1}, "As 4p": {"electrons_per_atom": 3.8, "centre_eV": -1.47, "lower_mark_eV": -2.5, "upper_mark_eV": -0.6}, "N 2p": {"electrons_per_atom": 4.0, "centre_eV": -1.66, "lower_mark_eV": -2.4, "upper_mark_eV": -1.1}}, "shares_within_0.3_eV_of_the_valence_band_top_percent": {"As 4p": 71, "La 4f": 12, "La 5d": 12, "N 2p": 1, "the rest": 3}, "shares_within_0.3_eV_of_the_conduction_band_bottom_percent": {"La 5d": 80, "As 4p": 12, "La 4f": 4, "N 2p": 1, "the rest": 3}, "shares_of_the_highest_filled_state_percent": {"As 4p": 75, "La 4f": 16, "La 5d": 5, "N 2p": 1, "the rest": 3}, "shares_of_the_lowest_empty_state_percent": {"La 5d": 91, "As 4p": 5, "La 4f": 1, "the rest": 2}}, "structure": {"cell": {"a": 9.461, "c": 6.138}, "sites": [["La", "2a", 0, 0, 0], ["La", "8c", 0.0923, 0.2788, 0.4454], ["As", "8c", 0.0946, 0.3019, 0.9398], ["N", "2a", 0, 0, 0.3797]], "relaxed_in": "r²SCAN+rVV10", "starting_structure": "a calculated one from the Alexandria database"}, "ground_state": {"method": "r²SCAN+rVV10", "program": "our DFT code", "energy_above_hull_meV_per_atom": 102, "magnetic_order": "none"}, "notes_on_the_results": {"notes": ["The remaining notes are on the crystal's structure and ground state.", "In r²SCAN+rVV10, a gap as narrow as this crystal's is often half the real one, or less."]}, "run_times": {"this_property": ["Our DFT code, r²SCAN+rVV10 single point with density of states (10 atoms, 6×6×6 k-mesh, 11×11×11 k-mesh for the density of states): 1.8 min on 16 vCPUs (Intel Xeon)."]}}